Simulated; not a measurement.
{"property": "binding energies and charge levels of a defect pair", "host": "rutile GeO₂", "formula": "GeO2", "space_group": "P4_2/mnm", "defect": "Sb on a site of Ge next to Si on a site of Ge", "symbol": "Sb_Ge–Si_Ge", "method": "The defects' values and the gaps are calculated by DFT, and not measured. The main ones are the hybrid HSE06's, with PBE0's and r²SCAN's beside them where those were obtained. The program is the DFT code, a plane-wave PAW code, at 420 eV, with one mean-value k-point in each supercell. In every functional the cell is held at r²SCAN's lattice, and the host's sites and the distances between them are r²SCAN's. At each charge r²SCAN relaxed many starts in the small cell (sites, bonds made or broken, spins and random moves), and the best of those in the main cell. HSE06 then relaxed the best few at the charges that might be stable, with further starts where a carrier might settle on one atom. PBE0, whose gap is wider, relaxed HSE06's lowest states again. Charged cells have Kumagai and Oba's correction (Phys. Rev. B 89, 195205), by our own code, with the static permittivity. Band edges are the perfect crystal's in the same functional, a hybrid's from a coarse mesh plus r²SCAN's change to a fine one, and they aren't shifted to the measured gap. As a check of the size, r²SCAN's lowest structures were relaxed again in the large cell. There is no spin–orbit coupling, dispersion term or vibrational energy. Each run's spin is collinear and fixed. Open shells with no net spin were tried only on dangling bonds in a covalent crystal, or where some moments had turned over by themselves. Holes on separate anions were mostly tried only with parallel spins, so their net spin is undecided.", "known_error": "Against 60 measured levels of pairs, most of them in Si and none a deep one in an oxide, this method's HSE06 missed by 0.09 eV on average and by at most 0.42, so close levels or spins may be in the wrong order, and 14 of the 60 came out metastable or at or beyond a band's edge. Against 18 measured binding energies HSE06 missed by 0.21 eV on average and by at most 0.74, nearly always binding too strongly. Other functionals' values weren't checked against measurements. Levels in wide-gap oxides and nitrides are probably less sure, since they move with the share of exact exchange. The large cell moved about 95% of r²SCAN's levels and bindings by 0.09 eV or less, though it tends to move a layered host's further. Searching 61 defects again, with three times the random moves, found a lower state in HSE06 for 5 of them, by 0.2 to 0.5 eV, and at 7 of 183 stable charges.", "definitions": "The two parts are nearest neighbours of their kinds of site, and an interstitial lies beside its partner or on an atom beside it. A binding energy is the separate parts' energy less the pair's, so it's positive where they attract. At a fixed charge the parts share it in the cheapest way that their counted states allow, which may leave a hole (h⁺) or an electron (e⁻) to the crystal. At a given Fermi level each has its own stable charge, and electrons come and go at that level. A neutral defect is the lowest of its neutral state and its charged ones with their carriers given to the crystal, at the band's edge or self-trapped. Each charge has the lowest sites, shape and spin that were found for it, so a level may join states on unlike sites. Levels are thermodynamic. Stable charges, structures and unlabelled values are HSE06's. A level at or just beyond an edge is of a localised state, and may lie inside the real gap, above all where HSE06's is too narrow. Another functional's values are for the same charges, from its own valence band, and may lie outside its own gap. They're left out where no such state was obtained in it, or its lowest isn't counted. A state isn't counted if a carrier has over 30% of its weight spread on the far half of the atoms, so shallow, hydrogen-like levels are missing, and such a donor or acceptor shows as charged across the gap. Nor is one in which the host breaks down at an extreme charge, by joining its anions with more holes than the parts bring or by further atoms leaving their sites, though most that have a milder charge's shape do count, as do most pairs with v_O at +2. Such states weren't searched in full. A state's energy is its cell's less the perfect cell's, with its electrons exchanged at the valence band's top and no reservoir for its atoms. Its nearest atoms are in Å from its middle. An atom's moment is the spin in its share of the cell, which can be a neighbour's dangling bond's. A small v is a vacancy.", "notes_with_values_in_HSE06_unless_they_name_another_method": [], "band_gap_eV": {"HSE06": 3.74, "PBE0": 4.47, "r2SCAN": 2.52}, "binding_energies": {"at_fixed_charge": [{"reaction": "Sb_Ge(+1) + Si_Ge(0) → Sb_Ge–Si_Ge(+1)", "binding_eV": {"HSE06": 0.08, "PBE0": 0.08, "r2SCAN": 0.08, "r2SCAN_in_the_large_cell": 0.06}}], "by_fermi_level_in_HSE06": [{"fermi_level": "the valence band's top", "reaction": "Sb_Ge(+1) + Si_Ge(0) → Sb_Ge–Si_Ge(+1)", "binding_eV": {"HSE06": 0.08}}, {"fermi_level": "mid-gap", "reaction": "Sb_Ge(+1) + Si_Ge(0) → Sb_Ge–Si_Ge(+1)", "binding_eV": {"HSE06": 0.08}}, {"fermi_level": "the conduction band's bottom", "reaction": "Sb_Ge(+1) + Si_Ge(0) → Sb_Ge–Si_Ge(+1)", "binding_eV": {"HSE06": 0.08}}], "between_neutral_defects_in_HSE06": {"binding_eV": {"HSE06": 0.08}, "with_their_carriers_in_the_crystal": ["Sb_Ge–Si_Ge(+1)", "Sb_Ge(+1)"]}, "further_apart_in_r2SCAN": {"charge": 1, "about": "Some pairings beyond nearest neighbours, on the nearest pair's kinds of site, each relaxed once at its spin, with no search. A negative energy means that it's bound more strongly.", "pairings": [{"sites_apart_Å": 4.41, "energy_above_the_nearest_pair_eV": {"r2SCAN": 0.09}}]}}, "stable_charges_in_HSE06": [1], "charge_transition_levels": [], "parts_alone": {"Sb_Ge": {"stable_charges_in_HSE06": [1], "charge_transition_levels": []}, "Si_Ge": {"stable_charges_in_HSE06": [0], "charge_transition_levels": []}}, "states": [{"method": "HSE06", "charge": 1, "stable_for_fermi_levels_eV": [0.0, 3.74], "net_spin_μB": 0, "structure": "One Sb lies on a 6-fold site of Ge, with 6 O at 1.95 to 1.96 Å. One Si lies on a 6-fold site of Ge, with 6 O at 1.76 to 1.86 Å. Those two atoms are 2.91 Å apart.", "energy_eV": {"HSE06": 1462.832}, "of_which_Kumagai_Oba_correction_eV": 0.173, "nearest_atoms": ["Sb 0.00 0.00 -1.45", "Si 0.00 0.00 1.45", "O 0.83 -0.83 2.76", "O -0.83 0.83 2.76", "O 0.85 -0.85 0.09", "O -0.85 0.85 0.09", "O 1.31 1.31 1.39", "O -1.31 -1.31 1.39", "O 1.38 1.38 -1.48", "O -1.38 -1.38 -1.48", "O -0.87 0.87 -2.97", "O 0.87 -0.87 -2.97"], "next_state_found": {"method": "HSE06", "higher_by_eV": {"HSE06": 0.03}, "net_spin_μB": 0, "structure": "One Sb lies on a 6-fold site of Ge, with 6 O at 1.94 to 1.97 Å. One Si lies on a 6-fold site of Ge, with 6 O at 1.76 to 1.84 Å. Those two atoms are 3.46 Å apart."}}], "search": {"charges_tried": [-1, 0, 1], "r2SCAN_relaxations_in_the_small_cell": 127, "r2SCAN_relaxations_in_the_main_cell": 6, "HSE06_relaxations": 2}, "host_crystal": {"lattice": "relaxed in r²SCAN", "primitive_cell_Å": ["0.0000 0.0000 2.8698", "4.4105 0.0000 0.0000", "0.0000 4.4105 0.0000"], "atoms_Å": ["Ge 0.0000 0.0000 0.0000", "Ge 2.2052 2.2052 1.4349", "O 1.3496 1.3496 0.0000", "O 3.0609 3.0609 0.0000", "O 0.8556 3.5549 1.4349", "O 3.5549 0.8556 1.4349"], "static_permittivity_in_r2SCAN_xx_yy_zz": [14.1, 14.1, 10.4], "supercells": {"small": {"atoms": 84, "nearest_image_Å": 9.7}, "main": {"atoms": 144, "nearest_image_Å": 12.3, "matrix": [[3, 0, 2], [-3, 2, 0], [-3, 0, 2]], "k_point": [0.23, -0.23, 0.25]}, "large": {"atoms": 360, "nearest_image_Å": 16.4}}}, "run_times": ["search of many r²SCAN relaxations, four at a time, in the small cell, 6 runs (84 atoms): 750 to 1,037 s each on 16 vCPUs (AMD EPYC, Intel Xeon).", "r²SCAN relaxation, in the main cell, 8 runs: 38 to 100 s each on 8 vCPUs (AMD EPYC).", "HSE06 band edges, in the primitive cell (6 atoms): 9 s on 32 vCPUs (AMD EPYC).", "r²SCAN band edges, in the primitive cell, 2 runs (6 atoms): 5 to 11 s each on 32 vCPUs (AMD EPYC).", "HSE06 relaxation, in the main cell, 3 runs: 5 to 6 s each on one H100.", "r²SCAN relaxation, in the large cell, 2 runs: 5 to 6 s each on one H100.", "PBE0 relaxation, in the main cell, 2 runs: 5 to 6 s each on one H100.", "PBE0 band edges, in the primitive cell (6 atoms): 12 s on 32 vCPUs (AMD EPYC)."]}